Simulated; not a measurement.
{"formula": "PdTe4", "space_group": "Pmna", "property": "one free layer's structure and bands, and the energy to peel it off the crystal", "method": {"name": "r²SCAN+rVV10", "program": "dft", "known_error": "In our tests its exfoliation energies lay within the wide scatter of measurements for three crystals and 35% under the one measurement for a fourth, and of gapless layers only graphene has been compared, whose work function it put 0.3 eV too low."}, "notes": ["The layer's values leave out spin–orbit coupling.", "The shortest contact between the crystal's layers is Te–Te.", "The layer was relaxed with about 14 Å of vacuum between its images, keeping its symmetry, and wasn't tested for distortions or unstable vibrations. Its cell is converged to about 0.3% by its stress, with any steps made between relaxations in fixed cells.", "The space group and the ground state are the bulk crystal's, as are the sizes of the errors in the later notes, though their warnings about the method hold for the layer too."], "caution": "Some of these results are doubtful; see the notes after them.", "structure": {"free_layer": {"layer_group_in_its_standard_setting": "pman", "cell": {"a": 5.361, "b": 7.34, "gamma": 90.0}, "columns": ["element", "x", "y", "height_Å"], "atoms": [["Pd", 0.0, 0.0, 0.0], ["Pd", 0.5, 0.5, 0.0], ["Te", 0.6814, 0.0, -2.072], ["Te", 0.8186, 0.5, -2.072], ["Te", 0.25, 0.25, -1.476], ["Te", 0.25, 0.75, -1.476], ["Te", 0.75, 0.25, 1.476], ["Te", 0.75, 0.75, 1.476], ["Te", 0.1814, 0.5, 2.072], ["Te", 0.3186, 0.0, 2.072]], "relaxed_in": "r²SCAN+rVV10"}, "bulk_crystal": {"cell": {"a": 7.358, "b": 7.009, "c": 5.452}, "sites": [["Pd", "2a", 0, 0, 0], ["Te", "4g", 0.25, 0.205, 0.25], ["Te", "4h", 0, 0.2923, 0.6781]], "relaxed_in": "r²SCAN+rVV10", "starting_structure": "a calculated one from the Alexandria database"}}, "values": {"exfoliation_energy_meV_per_Å2": 27.7, "exfoliation_energy_meV_per_atom": 111, "exfoliation_energy_from_a_better_stacking_meV_per_Å2": 28.0, "layer_band_gap_eV": 0.0, "layer_states_at_fermi_level_per_eV_per_atom": 0.66, "layer_work_function_eV": 5.01, "layer_magnetic_order": "none", "layer_thickness_between_outermost_nuclei_Å": 4.14, "layer_strain_when_freed_percent": {"least": -1.7, "greatest": -0.2}, "layer_spacing_in_the_crystal_Å": 7.01, "shortest_contact_between_layers_Å": 3.5}, "ground_state": {"method": "r²SCAN+rVV10", "program": "dft", "energy_above_hull_meV_per_atom": 69, "magnetic_order": "none"}, "notes_on_the_results": {"notes": ["By an estimate from runs of rigid layers, the crystal would gain 0.4 meV/Å² by sliding its layers to another stacking."]}, "run_times": {"this_property": ["r²SCAN+rVV10 single point, 11 runs (10 atoms): from 16 s to 33 s (both of those: 800 k-points) on 16 vCPUs (AMD EPYC), summing to 4.7 min.", "r²SCAN+rVV10 single point (10 atoms, 80 k-points, cell with vacuum): 56 s on 4 vCPUs (AMD EPYC).", "r²SCAN+rVV10 relaxation in a fixed cell, 4 runs (10 atoms, 80 k-points, cell with vacuum): from 18 s (4 steps) to 25 s (5 steps) on 16 vCPUs (AMD EPYC), summing to 90 s.", "r²SCAN+rVV10 single point with band energies (10 atoms, 88 k-points, bands at 96 k-points, cell with vacuum): 36 s on 16 vCPUs (AMD EPYC).", "Together these used 1.9 vCPU-hours."]}}